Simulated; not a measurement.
{"series": "Core levels after adsorption of compounds of C on Ru(0001), with a quarter layer of O in hcp hollows (2×2)", "what_changes": "the ligands", "about": "These values are gathered from the members' own records, and the series may have further members that aren't given here. A pair of members is compared in the methods that have both. The methods disagree on it if two put it in opposite orders, each by more than any stated margin, and it's otherwise too close to tell if one is within that margin. Signs are counted likewise. A percentage is null where the mean size is within the margin. Agreement between methods doesn't show that they're right.", "quantities": [{"quantity": "F 1s binding energy from the Fermi level, in eV", "methods_and_checks": ["Plane-wave PAW DFT in VASP 6.6.1, as the difference of total energies with and without a core hole, corrected on a surface for the hole's periodic images. Each functional takes the same structure, which r²SCAN+rVV10 in our DFT code relaxed, mostly from a learned potential's proposal. Each element's binding energies are tied to one measured line, so the functionals' agreement on their size shows little, and it's their changes between members that test them. The runs have a frozen core, and on our test molecules r²SCAN's 2p shifts of Al, Si, P and S were on average 6 to 7% larger than all-electron PySCF's, by up to 0.6 eV, and some metals' were off by as large a share or more. A small shift whose initial- and final-state parts nearly cancel can be off by a larger one. A member with unlike atoms of an element gives the sort that its note names. Unless the quantity names an element, that atom can be of another element from one member to the next, as the one that binds comes first. Outside metals each face has its own zero, its vacuum level, so a change of binding energy between faces includes that of their potentials, and spectra wouldn't show it as it stands. Members can differ in their site and coverage, and their own records have the known errors."], "members": [{"member": "CH3F", "note": "1s of F in CH3F, bonded to C, and to Ru of the surface; its sort is unchecked against measurements", "r²SCAN": 686.54, "RPBE": 686.43, "PBEsol": 686.41}, {"member": "CH2F2", "note": "1s of F in CH2F2, bonded to C, and to Ru of the surface; its sort is unchecked against measurements", "r²SCAN": 686.87, "RPBE": 686.77, "PBEsol": 686.74}], "agreement": {"margin": 0.1, "all methods": {"on_each_member's_sign": {"agree": 2, "disagree": 0}, "on_each_pair's_order": {"agree": 1, "disagree": 0}}, "RPBE against r²SCAN": {"on_each_member's_sign": {"agree": 2, "disagree": 0}, "on_each_pair's_order": {"agree": 1, "disagree": 0}, "mean_difference": -0.105, "mean_absolute_difference_as_percent_of_the_mean_size": 0.0, "mean_absolute_difference_in_changes_between_members_as_percent_of_their_mean_size": 3.0}, "PBEsol against r²SCAN": {"on_each_member's_sign": {"agree": 2, "disagree": 0}, "on_each_pair's_order": {"agree": 1, "disagree": 0}, "mean_difference": -0.13, "mean_absolute_difference_as_percent_of_the_mean_size": 0.0, "mean_absolute_difference_in_changes_between_members_as_percent_of_their_mean_size": 0.0}}}, {"quantity": "shift of the named atom's line from the free molecule's, in eV", "methods_and_checks": ["Plane-wave PAW DFT in VASP 6.6.1, as the difference of total energies with and without a core hole, corrected on a surface for the hole's periodic images. Each functional takes the same structure, which r²SCAN+rVV10 in our DFT code relaxed, mostly from a learned potential's proposal. Each element's binding energies are tied to one measured line, so the functionals' agreement on their size shows little, and it's their changes between members that test them. The runs have a frozen core, and on our test molecules r²SCAN's 2p shifts of Al, Si, P and S were on average 6 to 7% larger than all-electron PySCF's, by up to 0.6 eV, and some metals' were off by as large a share or more. A small shift whose initial- and final-state parts nearly cancel can be off by a larger one. A member with unlike atoms of an element gives the sort that its note names. Unless the quantity names an element, that atom can be of another element from one member to the next, as the one that binds comes first. Outside metals each face has its own zero, its vacuum level, so a change of binding energy between faces includes that of their potentials, and spectra wouldn't show it as it stands. Members can differ in their site and coverage, and their own records have the known errors."], "members": [{"member": "CH3F", "note": "1s of F in CH3F, bonded to C, and to Ru of the surface; counted from free CH3F's F bonded to C; its sort is unchecked against measurements", "r²SCAN": -1.1, "RPBE": -1.38, "PBEsol": -1.25}, {"member": "CH2F2", "note": "1s of F in CH2F2, bonded to C, and to Ru of the surface; counted from free CH2F2's F bonded to C; its sort is unchecked against measurements", "r²SCAN": -1.63, "RPBE": -1.83, "PBEsol": -1.72}], "agreement": {"margin": 0.1, "all methods": {"on_each_member's_sign": {"agree": 2, "disagree": 0}, "on_each_pair's_order": {"agree": 1, "disagree": 0}}, "RPBE against r²SCAN": {"on_each_member's_sign": {"agree": 2, "disagree": 0}, "on_each_pair's_order": {"agree": 1, "disagree": 0}, "mean_difference": -0.24, "mean_absolute_difference_as_percent_of_the_mean_size": 17.6, "mean_absolute_difference_in_changes_between_members_as_percent_of_their_mean_size": 15.1}, "PBEsol against r²SCAN": {"on_each_member's_sign": {"agree": 2, "disagree": 0}, "on_each_pair's_order": {"agree": 1, "disagree": 0}, "mean_difference": -0.12, "mean_absolute_difference_as_percent_of_the_mean_size": 8.8, "mean_absolute_difference_in_changes_between_members_as_percent_of_their_mean_size": 11.3}}}, {"quantity": "C 1s binding energy from the Fermi level, in eV", "methods_and_checks": ["Plane-wave PAW DFT in VASP 6.6.1, as the difference of total energies with and without a core hole, corrected on a surface for the hole's periodic images. Each functional takes the same structure, which r²SCAN+rVV10 in our DFT code relaxed, mostly from a learned potential's proposal. Each element's binding energies are tied to one measured line, so the functionals' agreement on their size shows little, and it's their changes between members that test them. The runs have a frozen core, and on our test molecules r²SCAN's 2p shifts of Al, Si, P and S were on average 6 to 7% larger than all-electron PySCF's, by up to 0.6 eV, and some metals' were off by as large a share or more. A small shift whose initial- and final-state parts nearly cancel can be off by a larger one. A member with unlike atoms of an element gives the sort that its note names. Unless the quantity names an element, that atom can be of another element from one member to the next, as the one that binds comes first. Outside metals each face has its own zero, its vacuum level, so a change of binding energy between faces includes that of their potentials, and spectra wouldn't show it as it stands. Members can differ in their site and coverage, and their own records have the known errors."], "members": [{"member": "CH3F", "note": "1s of C in CH3F, bonded to 3 H and F; its sort is unchecked against measurements", "r²SCAN": 286.87, "RPBE": 286.72, "PBEsol": 286.57}, {"member": "CH2F2", "note": "1s of C in CH2F2, bonded to 2 H and 2 F; its sort is unchecked against measurements", "r²SCAN": 289.28, "RPBE": 289.07, "PBEsol": 288.96}], "agreement": {"margin": 0.1, "all methods": {"on_each_member's_sign": {"agree": 2, "disagree": 0}, "on_each_pair's_order": {"agree": 1, "disagree": 0}}, "RPBE against r²SCAN": {"on_each_member's_sign": {"agree": 2, "disagree": 0}, "on_each_pair's_order": {"agree": 1, "disagree": 0}, "mean_difference": -0.18, "mean_absolute_difference_as_percent_of_the_mean_size": 0.1, "mean_absolute_difference_in_changes_between_members_as_percent_of_their_mean_size": 2.5}, "PBEsol against r²SCAN": {"on_each_member's_sign": {"agree": 2, "disagree": 0}, "on_each_pair's_order": {"agree": 1, "disagree": 0}, "mean_difference": -0.31, "mean_absolute_difference_as_percent_of_the_mean_size": 0.1, "mean_absolute_difference_in_changes_between_members_as_percent_of_their_mean_size": 0.8}}}, {"quantity": "shift from the substrate's own line, of a surface atom that the species has changed, in eV", "methods_and_checks": ["Plane-wave PAW DFT in VASP 6.6.1, as the difference of total energies with and without a core hole, corrected on a surface for the hole's periodic images. Each functional takes the same structure, which r²SCAN+rVV10 in our DFT code relaxed, mostly from a learned potential's proposal. Each element's binding energies are tied to one measured line, so the functionals' agreement on their size shows little, and it's their changes between members that test them. The runs have a frozen core, and on our test molecules r²SCAN's 2p shifts of Al, Si, P and S were on average 6 to 7% larger than all-electron PySCF's, by up to 0.6 eV, and some metals' were off by as large a share or more. A small shift whose initial- and final-state parts nearly cancel can be off by a larger one. A member with unlike atoms of an element gives the sort that its note names. Unless the quantity names an element, that atom can be of another element from one member to the next, as the one that binds comes first. Outside metals each face has its own zero, its vacuum level, so a change of binding energy between faces includes that of their potentials, and spectra wouldn't show it as it stands. Members can differ in their site and coverage, and their own records have the known errors."], "members": [{"member": "CH3F", "note": "3d5/2 of surface Ru bonded to 9 Ru, and to F of the species; its sort is unchecked against measurements", "r²SCAN": -0.38, "RPBE": -0.37, "PBEsol": -0.33}, {"member": "CH2F2", "note": "3d5/2 of surface Ru bonded to 9 Ru, and to F of the species; its sort is unchecked against measurements", "r²SCAN": -0.4, "RPBE": -0.39, "PBEsol": -0.35}], "agreement": {"margin": 0.1, "all methods": {"on_each_member's_sign": {"agree": 2, "disagree": 0}, "on_each_pair's_order": {"agree": 0, "disagree": 0, "too_close_to_tell": 1}}, "RPBE against r²SCAN": {"on_each_member's_sign": {"agree": 2, "disagree": 0}, "on_each_pair's_order": {"agree": 0, "disagree": 0, "too_close_to_tell": 1}, "mean_difference": 0.01, "mean_absolute_difference_as_percent_of_the_mean_size": 2.6, "mean_absolute_difference_in_changes_between_members_as_percent_of_their_mean_size": null}, "PBEsol against r²SCAN": {"on_each_member's_sign": {"agree": 2, "disagree": 0}, "on_each_pair's_order": {"agree": 0, "disagree": 0, "too_close_to_tell": 1}, "mean_difference": 0.05, "mean_absolute_difference_as_percent_of_the_mean_size": 12.8, "mean_absolute_difference_in_changes_between_members_as_percent_of_their_mean_size": null}}}]}